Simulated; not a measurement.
{"material": "amorphous SiO₂/largely crystalline HfO₂ with an oxide layer of 50% V and 50% Y", "family": "dipole layers between amorphous silica and largely crystalline hafnia", "design": {"dopant": "V", "codopant": "Y", "share": 50}, "added_cations_1e14_per_cm2": {"V": 3.63, "Y": 3.63}, "method": "Learned potentials made this structure. NEP89 quenched the two films, and PET-MAD relaxed them, and then, with every mass set to 25 u, melted the middle of the stack at 5000 K, held it at 3200 K for 4.5 ps, cooled it to 1400 K in 9 ps and then to 100 K, and relaxed it. r²SCAN at 500 eV (PAW, Γ point, dipole correction) then relaxed it for up to 12 steps, towards 0.12 eV/Å. Atoms tagged 0 stayed where the potentials put them, and those tagged 2 moved as one body. The undoped stacks' and crystalline oxides' values were calculated beforehand in the DFT code, with the same PAW files. A threshold shift is the vacuum step of a blank, which is the same stack with a layer of HfO₂, less this stack's.", "check_against_measurements": "This method missed its check: for six elements, differences between mean shifts were 0.32 V off, where 0.25 was allowed and predicting no change gives 0.44. That supports a large change's direction, and not its size. The other quantities are unchecked. No measured shift was compared for V. Measured with Y alone, in other stacks: −0.14 V for 0.1 nm of its oxide, and −0.22 V for 0.7 nm (Zheng et al., IEEE Transactions on Electron Devices, 2022).", "limits": "There is no silicon channel, gate metal or fixed charge, and the layer was put at the interface by hand. The potentials have no explicit long-range electrostatics. PET-MAD's energies favour large dipoles more than r²SCAN's do, so it probably exaggerates differences between layers. The slab's free faces can set its gap. The melt's height is fixed by an assumed volume for each oxide, which the added thickness mostly repeats.", "note": "This is one small glass. Its step scatters from glass to glass by 0.6 to 1.2 V, depending on the layer, so only the mean of many is a prediction. A state's shares are as the DFT code divides it among the atoms, and another division would give other shares.", "zero_of_the_shifts": "The blank only adds HfO₂ to HfO₂, which should shift nothing, yet its vacuum step lies 0.26 ± 0.05 V from that of the stack with no layer, for an unknown cause. So the zero of these shifts is unsure by about that much, and those from the blank were mostly more negative than the measured ones. This layer's mean shift is negative from the blank and positive from the stack with no layer, so the calculation doesn't show which way it moves a threshold.", "threshold_shift_of_all_cells_V": {"mean": -0.261, "standard_error": 0.068, "cells": 127, "mean_from_the_stack_with_no_layer": 0.007}, "left_out_of_the_mean_because": "the gap was under 0.2 eV", "r2SCAN": {"vacuum_step_hafnia_less_silica_eV": -2.438, "slab_gap_eV": 0.031, "highest_filled_state_shares": {"O": 0.92, "Si": 0.05, "Hf": 0.0, "V": 0.03, "Y": 0.0}, "lowest_empty_state_shares": {"O": 0.24, "Si": 0.0, "Hf": 0.03, "V": 0.73, "Y": 0.0}, "threshold_shift_V": 1.293, "largest_force_left_eV_per_angstrom": 0.104, "dopants": {"V": {"effective_coordination_number": 4.28, "oxygen_bond_angstrom": 1.75, "share_of_its_oxygens_on_Si": 0.12, "share_of_its_oxygens_on_Hf": 0.59}, "Y": {"effective_coordination_number": 5.22, "oxygen_bond_angstrom": 2.243, "share_of_its_oxygens_on_Si": 0.41, "share_of_its_oxygens_on_Hf": 0.41}}, "Si_O_Si_bridges": 44, "oxygens_on_one_Si": 8, "O_O_bonds": 0}, "structure_from_the_learned_potentials": {"cell_angstrom": [10.5, 10.5, 30.0], "elements": "O O O O O O O O O Si O O Si Si O Si Si Si O O O O O O O Si O O O O O Si O O O O O O O O O O Si Si Si O Si O O O Si O O O Si Si O O Si Si Si O Si O Si Si O O Si O Si Si O Hf O O Hf Hf Hf O O Hf Hf O O O O Hf O O O O Hf Hf Hf Hf Hf O O O O Hf Hf O O O Hf O Hf O O O Hf Hf O O Hf O O Hf O Hf O O O Hf Hf O O O O O O Hf O O O O O O O O O O O O V O O O O V O O V Y O Y O Y O V O O Y O O O", "tags": "011011101101010001010010001001110010000111001101111111010001000001001111211122121221111211221111112221122222122211212222221212211111221222121111111111111111111111111111", "positions_angstrom": [[2.528, 2.356, 7.991], [4.673, 8.555, 12.945], [8.928, 10.026, 14.935], [9.384, 2.866, 5.718], [4.186, 2.587, 12.87], [0.505, 4.535, 11.921], [5.441, 0.177, 19.029], [5.701, 1.542, 8.377], [3.326, 0.074, 12.355], [1.636, 8.02, 10.099], [9.777, 0.232, 5.988], [0.699, 6.869, 10.744], [1.121, 2.605, 8.765], [10.054, 10.292, 16.073], [4.651, 5.591, 5.449], [5.046, 5.304, 8.603], [5.757, 1.38, 6.764], [9.859, 9.86, 9.966], [10.267, 6.33, 7.804], [8.712, 0.358, 18.999], [6.161, 8.542, 8.106], [0.676, 4.146, 8.609], [5.013, 9.255, 10.39], [8.3, 8.687, 6.437], [2.06, 7.514, 8.589], [2.782, 2.344, 6.373], [4.301, 1.876, 10.532], [6.246, 7.569, 5.663], [6.214, 5.723, 7.571], [0.936, 9.498, 10.035], [2.827, 8.223, 11.135], [10.161, 5.764, 11.282], [2.756, 3.814, 5.685], [6.211, 10.37, 6.289], [7.022, 2.173, 10.672], [10.495, 1.789, 7.924], [9.468, 9.701, 8.443], [2.093, 6.323, 6.28], [4.251, 1.66, 6.151], [2.91, 1.168, 14.637], [1.005, 2.329, 10.336], [9.219, 8.804, 10.988], [6.706, 8.83, 6.609], [8.045, 3.649, 6.305], [3.98, 9.219, 11.66], [9.234, 0.742, 10.444], [3.29, 5.213, 6.267], [7.673, 8.474, 13.107], [1.487, 2.163, 12.755], [4.862, 6.672, 9.491], [2.951, 1.524, 13.036], [5.553, 4.025, 9.454], [7.792, 0.598, 12.723], [9.378, 2.601, 12.061], [1.117, 7.121, 7.318], [8.27, 1.547, 11.468], [1.428, 1.684, 5.724], [7.371, 4.934, 5.477], [9.78, 4.975, 8.57], [0.452, 2.901, 11.755], [6.162, 5.963, 5.966], [6.855, 2.518, 6.328], [9.676, 9.382, 6.872], [8.59, 4.231, 7.745], [10.389, 1.69, 6.292], [5.766, 8.027, 9.609], [3.717, 4.89, 7.798], [0.492, 8.458, 6.627], [8.199, 7.824, 11.68], [9.249, 5.222, 10.053], [5.591, 2.394, 9.795], [7.672, 9.988, 13.896], [3.512, 9.134, 24.551], [3.625, 9.589, 18.88], [7.418, 4.885, 17.237], [9.353, 6.793, 16.199], [1.763, 2.734, 24.121], [1.764, 7.983, 24.119], [6.9, 4.164, 19.063], [7.015, 6.693, 24.488], [9.827, 9.38, 17.494], [3.512, 5.319, 23.02], [5.263, 7.982, 24.12], [3.455, 8.085, 20.476], [5.33, 8.25, 18.639], [1.576, 0.072, 18.851], [5.175, 5.63, 18.871], [0.017, 0.069, 23.02], [0.15, 2.858, 20.323], [2.923, 7.812, 17.872], [0.011, 3.884, 24.544], [5.262, 9.449, 22.731], [1.803, 6.784, 20.412], [3.519, 4.198, 19.178], [5.171, 6.994, 20.438], [0.062, 4.023, 18.613], [4.585, 6.922, 17.182], [6.813, 8.088, 20.813], [0.014, 6.695, 24.487], [3.514, 1.444, 24.493], [1.764, 4.198, 22.729], [7.083, 9.449, 19.392], [5.272, 1.645, 20.42], [8.765, 9.453, 22.727], [1.765, 1.471, 22.539], [8.766, 6.724, 22.533], [8.763, 2.732, 24.114], [0.014, 9.136, 24.545], [8.764, 1.803, 20.408], [7.01, 3.882, 24.54], [5.26, 1.47, 22.533], [7.014, 1.443, 24.484], [8.74, 6.777, 20.338], [1.832, 1.588, 20.334], [5.263, 6.721, 22.536], [3.504, 2.828, 20.682], [5.261, 2.732, 24.114], [8.762, 4.201, 22.726], [8.769, 1.473, 22.531], [0.013, 5.318, 23.019], [1.766, 6.72, 22.536], [7.013, 0.066, 23.018], [0.042, 0.346, 20.814], [3.513, 3.885, 24.547], [3.493, 5.076, 17.037], [7.012, 5.318, 23.019], [3.513, 0.067, 23.025], [0.001, 5.919, 20.984], [7.856, 7.597, 18.495], [7.114, 5.511, 20.671], [1.697, 5.298, 19.037], [3.496, 0.295, 20.728], [1.766, 9.447, 22.727], [8.764, 7.985, 24.116], [7.056, 0.319, 20.94], [3.513, 6.693, 24.491], [0.014, 1.443, 24.491], [5.261, 4.199, 22.725], [5.3, 3.185, 15.338], [7.014, 9.134, 24.544], [2.121, 2.706, 18.551], [3.532, 5.53, 20.85], [8.683, 3.14, 18.807], [9.136, 8.807, 20.255], [9.419, 5.679, 18.706], [4.236, 7.684, 15.413], [2.136, 4.862, 15.92], [6.3, 9.923, 14.705], [0.881, 3.93, 16.655], [6.564, 7.07, 16.237], [10.321, 1.301, 16.491], [10.256, 9.743, 19.309], [1.553, 6.334, 15.507], [6.982, 7.577, 10.646], [4.567, 3.817, 14.073], [1.965, 1.315, 16.68], [5.236, 3.043, 18.811], [5.914, 7.213, 14.068], [6.991, 2.802, 20.647], [4.16, 9.848, 14.91], [5.415, 5.193, 13.525], [8.004, 6.502, 17.108], [3.606, 10.365, 17.021], [2.823, 4.177, 14.516], [0.856, 7.798, 16.987], [1.012, 9.612, 15.728], [9.007, 6.498, 12.188], [0.729, 8.143, 19.311]]}, "structure_after_r2SCAN": {"cell_angstrom": [10.5, 10.5, 30.0], "elements": "O O O O O O O O O Si O O Si Si O Si Si Si O O O O O O O Si O O O O O Si O O O O O O O O O O Si Si Si O Si O O O Si O O O Si Si O O Si Si Si O Si O Si Si O O Si O Si Si O Hf O O Hf Hf Hf O O Hf Hf O O O O Hf O O O O Hf Hf Hf Hf Hf O O O O Hf Hf O O O Hf O Hf O O O Hf Hf O O Hf O O Hf O Hf O O O Hf Hf O O O O O O Hf O O O O O O O O O O O O V O O O O V O O V Y O Y O Y O V O O Y O O O", "tags": "011011101101010001010010001001110010000111001101111111010001000001001111211122121221111211221111112221122222122211212222221212211111221222121111111111111111111111111111", "positions_angstrom": [[2.528, 2.356, 7.991], [4.685, 8.579, 12.889], [8.911, 10.044, 14.86], [9.384, 2.866, 5.718], [4.164, 2.569, 12.843], [0.477, 4.527, 11.926], [5.384, 0.175, 18.95], [5.701, 1.542, 8.377], [3.28, 0.054, 12.297], [1.628, 8.006, 10.093], [9.777, 0.232, 5.988], [0.693, 6.857, 10.743], [1.121, 2.605, 8.765], [10.024, 10.313, 15.995], [4.651, 5.591, 5.449], [5.046, 5.304, 8.603], [5.757, 1.38, 6.764], [9.858, 9.86, 9.963], [10.267, 6.33, 7.804], [8.654, 0.372, 18.888], [6.161, 8.542, 8.106], [0.676, 4.146, 8.609], [5.002, 9.258, 10.346], [8.3, 8.687, 6.437], [2.06, 7.514, 8.589], [2.782, 2.344, 6.373], [4.277, 1.859, 10.511], [6.246, 7.569, 5.663], [6.214, 5.723, 7.571], [0.933, 9.49, 10.052], [2.829, 8.192, 11.122], [10.149, 5.761, 11.28], [2.756, 3.814, 5.685], [6.211, 10.37, 6.289], [6.996, 2.185, 10.662], [10.495, 1.789, 7.924], [9.468, 9.701, 8.443], [2.093, 6.323, 6.28], [4.251, 1.66, 6.151], [2.894, 1.141, 14.57], [0.987, 2.323, 10.334], [9.21, 8.795, 10.971], [6.706, 8.83, 6.609], [8.045, 3.649, 6.305], [3.969, 9.218, 11.605], [9.212, 0.733, 10.434], [3.29, 5.213, 6.267], [7.658, 8.472, 13.082], [1.457, 2.151, 12.741], [4.856, 6.668, 9.494], [2.923, 1.506, 12.971], [5.536, 4.024, 9.458], [7.74, 0.595, 12.683], [9.352, 2.587, 12.05], [1.117, 7.121, 7.318], [8.242, 1.547, 11.441], [1.428, 1.684, 5.724], [7.371, 4.934, 5.477], [9.78, 4.975, 8.57], [0.422, 2.897, 11.743], [6.162, 5.963, 5.966], [6.855, 2.518, 6.328], [9.676, 9.382, 6.872], [8.59, 4.231, 7.745], [10.389, 1.69, 6.292], [5.76, 8.02, 9.594], [3.717, 4.89, 7.798], [0.492, 8.458, 6.627], [8.194, 7.82, 11.661], [9.241, 5.222, 10.051], [5.562, 2.391, 9.785], [7.64, 9.988, 13.85], [3.452, 9.157, 24.452], [3.575, 9.582, 18.796], [7.394, 4.857, 17.154], [9.332, 6.776, 16.134], [1.703, 2.756, 24.022], [1.703, 8.006, 24.02], [6.839, 4.166, 18.982], [6.954, 6.716, 24.388], [9.769, 9.385, 17.396], [3.452, 5.342, 22.922], [5.203, 8.005, 24.02], [3.403, 8.081, 20.384], [5.278, 8.246, 18.549], [1.519, 0.064, 18.765], [5.118, 5.62, 18.777], [-0.044, 0.092, 22.921], [0.099, 2.856, 20.22], [2.87, 7.789, 17.797], [-0.05, 3.907, 24.446], [5.202, 9.472, 22.632], [1.742, 6.786, 20.307], [3.457, 4.193, 19.086], [5.123, 6.996, 20.339], [-0.013, 4.027, 18.517], [4.537, 6.92, 17.097], [6.754, 8.105, 20.728], [-0.046, 6.718, 24.388], [3.454, 1.467, 24.394], [1.703, 4.221, 22.63], [7.039, 9.45, 19.295], [5.214, 1.653, 20.321], [8.705, 9.476, 22.628], [1.705, 1.494, 22.44], [8.706, 6.747, 22.434], [8.703, 2.754, 24.015], [-0.046, 9.159, 24.446], [8.702, 1.802, 20.306], [6.95, 3.905, 24.441], [5.2, 1.493, 22.434], [6.954, 1.466, 24.385], [8.683, 6.798, 20.246], [1.77, 1.594, 20.23], [5.203, 6.744, 22.437], [3.435, 2.836, 20.594], [5.201, 2.755, 24.015], [8.702, 4.224, 22.627], [8.708, 1.496, 22.432], [-0.048, 5.341, 22.92], [1.705, 6.743, 22.437], [6.953, 0.089, 22.919], [-0.017, 0.351, 20.721], [3.453, 3.908, 24.448], [3.421, 5.088, 16.949], [6.952, 5.341, 22.92], [3.453, 0.09, 22.926], [-0.058, 5.927, 20.892], [7.787, 7.583, 18.404], [7.045, 5.529, 20.584], [1.627, 5.284, 18.96], [3.437, 0.306, 20.641], [1.706, 9.47, 22.628], [8.704, 8.008, 24.016], [7.006, 0.338, 20.839], [3.453, 6.716, 24.392], [-0.047, 1.466, 24.392], [5.2, 4.222, 22.626], [5.185, 3.098, 15.371], [6.953, 9.157, 24.445], [2.077, 2.696, 18.446], [3.479, 5.533, 20.753], [8.62, 3.133, 18.726], [9.059, 8.816, 20.145], [9.341, 5.677, 18.629], [4.208, 7.68, 15.332], [2.065, 4.884, 15.829], [6.285, 9.911, 14.687], [0.794, 3.993, 16.577], [6.526, 7.036, 16.165], [10.306, 1.318, 16.419], [10.209, 9.751, 19.197], [1.54, 6.37, 15.38], [6.968, 7.568, 10.644], [4.511, 3.755, 14.085], [1.945, 1.305, 16.575], [5.176, 3.039, 18.729], [5.894, 7.2, 14.003], [6.927, 2.816, 20.561], [4.142, 9.832, 14.819], [5.354, 5.165, 13.624], [7.974, 6.476, 17.029], [3.554, 10.335, 16.941], [2.746, 4.1, 14.481], [0.818, 7.81, 16.88], [0.979, 9.631, 15.652], [8.998, 6.499, 12.186], [0.669, 8.133, 19.222]]}, "run_times": ["melt and quench of 2 cells with the learned potential PET-MAD, 64 runs (168 atoms): 2,280 to 5,525 s each on 4 vCPUs (AMD EPYC, Intel Xeon).", "r²SCAN relaxation, 128 runs (168 atoms): 89 to 735 s each on 16 vCPUs (AMD EPYC, Intel Xeon).", "HSE06 single point, 4 runs (168 atoms): 454 to 712 s each on 16 vCPUs (AMD EPYC)."]}